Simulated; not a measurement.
{"formula": "Cu2CdGeTe2Se2", "space_group": "C2", "property": "point defect", "of": {"defect": "interstitial H"}, "method": {"name": "r²SCAN+rVV10 supercell at one k-point, searched from several starting structures in PBEsol, corrected for its size, and set against HSE06's band edges", "program": "VASP 6.6.1, with our DFT code for the band edges and the permittivity, and pydefect 0.10.1 for the correction", "known_error": "Hydrogen's levels were 0.07 eV from measured ones on average in eight semiconductors; formation energies were 0.5 eV off for Schottky and Frenkel pairs, nearly all in halides, and a like calculation of neutral oxygen vacancies was 0.8 eV off."}, "notes": ["Charges from +1 to −1 were calculated, in a supercell of 48 atoms whose images lie 11.0 Å apart. There, at one mean-value k-point, away from Γ, VASP relaxed twelve defect structures with PBEsol, and then, with r²SCAN+rVV10, the best at each charge that the defect held. A relaxation stops, often at its first step in the second functional, once it is predicted to gain under 4 meV more in the first or 8 meV in the second, and that gain is counted. One that runs out of steps may have up to 50 meV left. The size correction (after Kumagai and Oba) uses a static permittivity of 12.5 to 13.6 by axis, from our DFT code's perturbation theory with r²SCAN. That functional gives this crystal a direct gap of only 0.20 eV, so the permittivity is a rough one, from a coarse k-mesh that avoids the points of high symmetry.", "H₂ is taken as no richer than at 1000 K and 1 bar, and all else is at 0 K.", "The remaining notes are on the crystal's structure and ground state.", "The ground state's two gaps alone don't show whether spin–orbit coupling has inverted the bands.", "r²SCAN+rVV10 puts Cu's and Ag's filled d levels too high, so such a compound's gap is typically 0.6 to 1.1 eV too narrow, and can close."], "caution": "Some of these results are doubtful; see the notes after them.", "values": {"host_band_gap_eV": 0.79, "stable_charges": [1, -1], "further_charges_may_be_stable": true, "transition_levels": [{"charges": "+1/-1", "above_valence_band_eV": 0.75, "below_conduction_band_eV": 0.03}], "formation_energy_with_fermi_level_at_valence_band_top_eV": {"+1": 1.28, "-1": 2.79}, "formation_energy_with_fermi_level_in_mid_gap_eV": 1.67, "growth_for_these_energies": {"favours_the_defect": "most", "chemical_potentials_from_elements_at_0_K_eV": {"H": -0.71}, "in_equilibrium_with": ["H₂ gas at 1000 K and 1 bar"]}}, "structure": {"cell": {"a": 12.835, "b": 5.953, "c": 5.943, "beta": 116.65}, "sites": [["Cu", "4c", 0.2498, 0, 0.2764], ["Cd", "2a", 0, 0.4912, 0], ["Ge", "2b", 0, 0.0285, 0.5], ["Te", "4c", 0.1401, 0.7749, 0.8708], ["Se", "4c", 0.1336, 0.2421, 0.3976]], "relaxed_in": "r²SCAN+rVV10", "starting_structure": "a calculated one from the Open Quantum Materials Database"}, "ground_state": {"method": "r²SCAN+rVV10", "program": "our DFT code", "energy_above_hull_meV_per_atom": 21, "magnetic_order": "none"}, "notes_on_the_results": {"notes": ["Aligned by the mean electrostatic potential, HSE06's valence-band top lies 0.45 eV below r²SCAN+rVV10's, and its conduction-band bottom 0.15 eV above r²SCAN+rVV10's, whose gap is 0.19 eV with the supercell's settings. These values leave out spin–orbit coupling, which narrows the ground state's gap by 0.07 eV. Unless it is said below, a deep level stays put while those edges move, so its depth changes by that edge's shift.", "The level (+1/−1) takes more than one electron at once, but there the charge 0 lies 0.02 eV higher by a hydrogen-like estimate, so near that a negative U isn't shown.", "At a charge of +1, it has 1 Se at 1.55 Å and 1 Cu at 1.85 Å. At a charge of −1, it has 2 Cu at 1.61 to 1.65 Å, and 2 Cu atoms have moved 0.8 to 0.9 Å towards it.", "The level (+1/−1) lies so near the conduction-band bottom that the charge −1 may not be stable. Only its likeliest places were calculated, so a lower one may have been missed. Only the nearest neighbours are listed, so longer bonds may be left out."]}, "run_times": {"this_property": ["Our DFT code, r²SCAN single point, 2 runs (8 atoms): 12 s (48 k-points) and 20 s (200 k-points) on 4 vCPUs (AMD EPYC).", "Our DFT code, r²SCAN single point with band energies (8 atoms, 135 k-points, bands at 179 k-points): 12 s on 16 vCPUs (Intel Xeon).", "Our DFT code, r²SCAN single point with band energies (8 atoms, 135 k-points, bands at 5 k-points): 14 s on 4 vCPUs (AMD EPYC).", "Our DFT code, HSE06 single point with band energies, 2 runs (8 atoms, 75 k-points): 2.1 min (bands at 1 k-point) and 2.5 min (bands at 5 k-points) on 16 vCPUs (AMD EPYC).", "Our DFT code, HSE06 single point (8 atoms, 75 k-points): 99 s on 16 vCPUs (AMD EPYC).", "Our DFT code, r²SCAN single point with band energies (8 atoms, 5×5×5 k-mesh, bands at 4 k-points): 20 s on 4 vCPUs (AMD EPYC).", "Our DFT code, r²SCAN DFPT permittivity and Born charges with their ground state (8 atoms, 42 k-points): 3.2 min on 16 vCPUs (AMD EPYC).", "Our DFT code, r²SCAN DFPT Γ-point phonons with their ground state (8 atoms, 42 k-points): 15 min on 16 vCPUs (AMD EPYC).", "pydefect, finite-size charge corrections, 12 runs: 2 to 3 s each on 4 vCPUs (AMD EPYC), summing to 25 s.", "Its runs, timed or not, include those on the perfect crystal, and any on an element, but not those behind its hull of competing phases."]}}